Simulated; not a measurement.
{"formula": "Ni4GaGe3", "space_group": "Pmc2_1", "property": "Bader charges", "method": {"name": "r²SCAN, with Bader's analysis of the density", "program": "our DFT code", "known_error": "In our tests on over 100 crystals, our DFT code's and VASP's mean charges of an element differed by 0.01 e in the median, and by about 0.3 e at most, in perchlorates, where our DFT code's match a calculation with all the electrons."}, "notes": ["Sites are numbered by element in the order of the structure's list, and are given only where an element's atoms differ by 0.05 e or more.", "A Bader charge is not an oxidation state: in a salt it's usually smaller, and in an alloy it also counts how the atoms share the space.", "Our own script averages the atoms' charges, and gives any maximum of the density on a bond between two like atoms of a non-metal or metalloid to those atoms.", "Electrons between the atoms, as in an electride, count as an atom's unless the density has a maximum there."], "values": {"mean_charges_e": {"Ni": -0.21, "Ga": 0.42, "Ge": 0.14}, "charges_of_unlike_sites_e": {"Ni1": -0.23, "Ni2": -0.24, "Ni3": -0.22, "Ni4": -0.16, "Ge1": 0.19, "Ge2": 0.19, "Ge3": 0.06}, "mean_basin_volumes_Å3": {"Ni": 11.7, "Ga": 13.7, "Ge": 15.2}}, "structure": {"cell": {"a": 3.784, "b": 11.4, "c": 4.907}, "sites": [["Ni", "2a", 0, 0.0037, 0], ["Ni", "2a", 0, 0.2026, 0.2382], ["Ni", "2b", 0.5, 0.301, 0.5122], ["Ni", "2b", 0.5, 0.495, 0.7606], ["Ga", "2a", 0, 0.1865, 0.7363], ["Ge", "2a", 0, 0.4281, 0.494], ["Ge", "2b", 0.5, 0.0712, 0.2664], ["Ge", "2b", 0.5, 0.311, 0.0187]], "relaxed_in": "r²SCAN", "starting_structure": "a calculated one from the Materials Project"}, "ground_state": {"method": "r²SCAN", "program": "our DFT code", "energy_above_hull_meV_per_atom": 20, "magnetic_order": "none"}, "run_times": {"this_property": ["Our DFT code, r²SCAN single point with Bader charges (16 atoms, 378 k-points): 77 s on 16 vCPUs (Intel Xeon)."]}}